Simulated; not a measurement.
{"material": "amorphous SiO₂/largely crystalline HfO₂ with an oxide layer of Lu, at 3.6×10¹⁴ cations/cm²", "family": "thinner and thicker dipole layers between amorphous silica and largely crystalline hafnia", "design": {"dopant": "Lu", "codopant": null, "share": 50, "cations": 4}, "added_cations_1e14_per_cm2": {"Lu": 3.63}, "method": "Learned potentials made this structure. NEP89 quenched the two films, and PET-MAD relaxed them, and then, with every mass set to 25 u, melted the middle of the stack at 5000 K, held it at 3200 K for 4.5 ps, cooled it to 1400 K in 9 ps and then to 100 K, and relaxed it. r²SCAN at 500 eV (PAW, Γ point, dipole correction) then relaxed it for up to 12 steps, towards 0.12 eV/Å. Atoms tagged 0 stayed where the potentials put them, and those tagged 2 moved as one body. The undoped stacks' and crystalline oxides' values were calculated beforehand in the DFT code, with the same PAW files. A threshold shift is the vacuum step of a blank, which is the same stack with a layer of HfO₂, less this stack's. The blank's layer has as many cations as this one. What HSE06 adds to the blank is taken from a blank with eight. No cell was tested for whether bonds still join the silica to the hafnia.", "check_against_measurements": "At this dose the method failed its check. With La, Al and Y, mean shifts from the blank were 0.165 V off, where predicting no shift gives 0.166, though the three came out in the measured order. From the stack with no layer, which wasn't the check's zero, they were 0.05 V off. The measured values were interpolated or scaled from other doses, and the other elements and quantities are unchecked at this one. No measured shift was compared for Lu.", "limits": "There is no silicon channel, gate metal or fixed charge, and the layer was put at the interface by hand. The potentials have no explicit long-range electrostatics. PET-MAD's energies favour large dipoles more than r²SCAN's do, so it probably exaggerates differences between layers. The slab's free faces can set its gap. The melt's height is fixed by an assumed volume for each oxide, which the added thickness mostly repeats.", "note": "This is one small glass. Its step scatters from glass to glass by 0.6 to 1.2 V, depending on the layer, so only the mean of many is a prediction. A state's shares are as the DFT code divides it among the atoms, and another division would give other shares.", "zero_of_the_shifts": "The blank only adds HfO₂ to HfO₂, which should shift nothing, yet its vacuum step lies 0.21 ± 0.05 V from that of the stack with no layer, for an unknown cause. So the zero of these shifts is unsure by about that much, and those from the blank were mostly more negative than the measured ones. This layer's mean shift is negative from the blank and positive from the stack with no layer, so the calculation doesn't show which way it moves a threshold.", "threshold_shift_of_all_cells_V": {"mean": -0.047, "standard_error": 0.087, "cells": 128, "mean_from_the_stack_with_no_layer": 0.166}, "r2SCAN": {"vacuum_step_hafnia_less_silica_eV": -1.393, "slab_gap_eV": 4.046, "highest_filled_state_shares": {"Si": 0.02, "O": 0.91, "Hf": 0.04, "Lu": 0.03}, "lowest_empty_state_shares": {"Si": 0.01, "O": 0.44, "Hf": 0.54, "Lu": 0.01}, "threshold_shift_V": 0.241, "largest_force_left_eV_per_angstrom": 0.109, "dopants": {"Lu": {"effective_coordination_number": 5.36, "oxygen_bond_angstrom": 2.211, "share_of_its_oxygens_on_Si": 0.37, "share_of_its_oxygens_on_Hf": 0.79}}, "Si_O_Si_bridges": 42, "oxygens_on_one_Si": 12, "O_O_bonds": 0}, "structure_from_the_learned_potentials": {"cell_angstrom": [10.5, 10.5, 28.0], "elements": "Si O O O O Si O Si O O O O O O O O Si O O O O Si Si O Si Si Si Si O O O O O O O O O Si O O O Si Si O O O Si O Si Si Si Si O O Si O O O O O O O Si Si O O Si Si O Si O O Hf O O O Hf O O Hf O Hf Hf Hf O O O Hf Hf Hf O O O O O O O O O O O Hf O Hf Hf O O O Hf Hf O Hf O Hf O O O O O Hf Hf O O O O O Hf O O O O Hf Hf O Hf O O O O O O O Hf Hf Lu O O O O O Lu Lu O Lu", "tags": "1111100110011010000000000111011101111111110010011001101101101011000000012121111111212112121212121221222211211111112122222122211122122111222212221111111111", "positions_angstrom": [[1.284, 9.671, 11.44], [5.59, 3.71, 10.809], [9.469, 9.864, 14.689], [6.451, 3.048, 13.094], [4.127, 10.404, 10.494], [8.188, 0.898, 6.849], [1.486, 5.811, 5.2], [3.935, 0.272, 12.057], [1.319, 8.1, 11.12], [5.612, 6.841, 7.197], [10.018, 4.666, 8.46], [7.986, 3.276, 9.635], [9.11, 4.618, 13.701], [2.063, 1.444, 7.82], [8.754, 9.125, 10.372], [3.98, 1.221, 5.872], [5.26, 0.381, 6.442], [0.76, 6.857, 7.516], [5.217, 0.581, 8.043], [10.128, 4.132, 5.953], [8.543, 2.496, 7.176], [6.962, 6.324, 7.995], [1.515, 7.2, 6.11], [6.756, 0.891, 6.037], [4.861, 9.972, 9.151], [1.297, 6.497, 11.321], [9.266, 2.451, 10.258], [8.093, 0.053, 14.219], [9.312, 0.175, 5.875], [2.412, 10.298, 12.398], [7.535, 6.48, 14.853], [1.57, 7.812, 14.377], [3.102, 7.544, 6.323], [10.376, 10.107, 12.113], [4.05, 4.167, 13.069], [4.797, 10.116, 13.25], [6.265, 9.404, 9.737], [9.313, 4.801, 12.096], [1.493, 10.419, 10.028], [10.372, 1.8, 9.24], [6.495, 5.514, 9.292], [5.042, 3.23, 12.263], [1.259, 4.335, 5.914], [4.125, 8.691, 8.458], [1.51, 5.778, 9.849], [7.865, 5.227, 7.13], [2.407, 1.551, 6.19], [7.851, 5.113, 11.471], [8.742, 5.391, 15.1], [0.943, 5.465, 8.337], [9.067, 4.085, 7.209], [7.721, 9.152, 9.129], [3.182, 7.93, 17.18], [0.387, 9.993, 7.739], [8.867, 10.225, 11.541], [9.992, 6.049, 15.831], [1.448, 0.438, 5.494], [8.578, 1.206, 11.005], [4.186, 1.856, 12.109], [7.754, 7.709, 8.428], [9.91, 3.451, 11.386], [8.077, 10.421, 8.194], [6.972, 4.375, 10.319], [2.688, 6.722, 14.036], [0.643, 8.482, 5.557], [5.111, 9.277, 6.118], [0.287, 9.986, 6.116], [4.492, 8.036, 7.001], [2.027, 2.975, 5.456], [0.948, 0.635, 8.741], [1.867, 4.512, 7.417], [10.329, 6.031, 11.854], [8.477, 9.679, 21.261], [8.393, 0.812, 17.085], [4.596, 9.672, 22.747], [3.419, 4.27, 17.198], [9.783, 1.011, 18.58], [8.437, 1.65, 14.448], [8.685, 6.139, 19.093], [2.196, 6.091, 17.297], [6.865, 10.16, 15.207], [4.665, 8.029, 18.511], [0.642, 0.917, 22.358], [2.308, 9.916, 17.376], [7.362, 0.93, 20.978], [2.758, 10.038, 15.449], [5.576, 8.554, 16.545], [5.894, 0.925, 22.372], [5.714, 6.562, 15.606], [3.234, 6.163, 21.267], [3.999, 0.69, 17.214], [1.787, 9.665, 22.786], [5.121, 1.851, 15.185], [4.596, 6.166, 22.749], [5.592, 6.182, 17.728], [1.788, 6.162, 22.786], [10.33, 2.514, 17.2], [7.041, 6.178, 22.8], [1.791, 2.663, 22.785], [8.188, 4.171, 16.077], [4.646, 4.422, 20.784], [0.644, 7.915, 22.363], [4.642, 0.92, 20.786], [0.643, 4.415, 22.362], [1.865, 2.832, 17.653], [7.787, 10.038, 12.726], [4.599, 2.674, 22.741], [3.489, 2.683, 19.157], [4.675, 10.343, 15.2], [9.608, 7.8, 18.681], [4.279, 7.085, 14.32], [5.029, 1.174, 18.786], [3.393, 9.554, 19.164], [6.793, 2.936, 14.976], [9.889, 0.929, 20.774], [3.416, 6.19, 19.084], [9.894, 7.924, 20.779], [4.646, 7.914, 20.789], [9.846, 9.678, 22.732], [5.893, 4.425, 22.374], [8.479, 6.178, 21.267], [1.405, 1.041, 18.49], [7.364, 7.926, 20.981], [7.042, 2.676, 22.794], [7.039, 9.676, 22.791], [8.808, 9.665, 19.105], [4.814, 4.448, 18.628], [6.022, 9.834, 18.7], [2.115, 0.915, 20.97], [9.848, 6.173, 22.74], [0.336, 10.058, 16.85], [8.477, 2.679, 21.263], [3.232, 9.666, 21.269], [2.384, 6.192, 12.497], [7.377, 9.643, 17.195], [0.966, 4.66, 18.051], [9.891, 4.427, 20.778], [2.12, 7.913, 20.977], [7.364, 4.432, 20.983], [2.116, 4.414, 20.972], [0.771, 7.547, 17.686], [9.85, 2.675, 22.734], [5.895, 7.922, 22.376], [3.232, 2.666, 21.264], [9.295, 4.294, 18.056], [8.734, 2.61, 19.203], [2.475, 5.578, 15.264], [8.578, 8.124, 16.992], [5.969, 2.861, 18.316], [5.56, 4.544, 15.451], [3.581, 3.629, 14.991], [10.425, 8.178, 15.554], [1.909, 2.373, 15.71], [10.435, 1.232, 15.488]]}, "structure_after_r2SCAN": {"cell_angstrom": [10.5, 10.5, 28.0], "elements": "Si O O O O Si O Si O O O O O O O O Si O O O O Si Si O Si Si Si Si O O O O O O O O O Si O O O Si Si O O O Si O Si Si Si Si O O Si O O O O O O O Si Si O O Si Si O Si O O Hf O O O Hf O O Hf O Hf Hf Hf O O O Hf Hf Hf O O O O O O O O O O O Hf O Hf Hf O O O Hf Hf O Hf O Hf O O O O O Hf Hf O O O O O Hf O O O O Hf Hf O Hf O O O O O O O Hf Hf Lu O O O O O Lu Lu O Lu", "tags": "1111100110011010000000000111011101111111110010011001101101101011000000012121111111212112121212121221222211211111112122222122211122122111222212221111111111", "positions_angstrom": [[1.311, 9.63, 11.449], [5.692, 3.677, 10.901], [9.462, 9.278, 14.609], [6.58, 2.831, 13.17], [4.081, 10.374, 10.47], [8.188, 0.898, 6.849], [1.486, 5.811, 5.2], [3.978, 0.157, 12.055], [1.407, 8.039, 11.246], [5.612, 6.841, 7.197], [10.018, 4.666, 8.46], [8.019, 3.233, 9.664], [9.297, 4.325, 13.698], [2.063, 1.444, 7.82], [8.82, 9.108, 10.308], [3.98, 1.221, 5.872], [5.26, 0.381, 6.442], [0.76, 6.857, 7.516], [5.217, 0.581, 8.043], [10.128, 4.132, 5.953], [8.543, 2.496, 7.176], [6.962, 6.324, 7.995], [1.515, 7.2, 6.11], [6.756, 0.891, 6.037], [4.861, 9.972, 9.151], [1.369, 6.416, 11.36], [9.272, 2.378, 10.285], [8.105, -0.46, 14.212], [9.312, 0.175, 5.875], [2.412, 10.328, 12.404], [7.603, 5.93, 14.948], [1.629, 7.283, 14.471], [3.102, 7.544, 6.323], [10.395, 10.058, 12.128], [4.185, 3.992, 13.17], [4.801, 9.822, 13.156], [6.275, 9.418, 9.741], [9.421, 4.678, 12.12], [1.467, 10.361, 10.019], [10.346, 1.749, 9.234], [6.569, 5.505, 9.327], [5.19, 3.103, 12.329], [1.259, 4.335, 5.914], [4.125, 8.691, 8.458], [1.515, 5.777, 9.844], [7.865, 5.227, 7.13], [2.407, 1.551, 6.19], [7.951, 5.035, 11.532], [8.838, 4.873, 15.161], [0.943, 5.465, 8.337], [9.067, 4.085, 7.209], [7.728, 9.151, 9.12], [3.347, 7.261, 17.161], [0.387, 9.993, 7.739], [8.889, 10.144, 11.531], [10.07, 5.478, 15.978], [1.448, 0.438, 5.494], [8.578, 1.148, 11.065], [4.362, 1.708, 12.18], [7.754, 7.709, 8.428], [10.006, 3.359, 11.357], [8.077, 10.421, 8.194], [7.047, 4.361, 10.359], [2.798, 6.267, 14.056], [0.643, 8.482, 5.557], [5.111, 9.277, 6.118], [0.287, 9.986, 6.116], [4.492, 8.036, 7.001], [2.027, 2.975, 5.456], [0.948, 0.635, 8.741], [1.867, 4.512, 7.417], [10.411, 5.939, 11.922], [8.587, 9.018, 21.248], [8.523, 0.16, 17.048], [4.706, 9.012, 22.734], [3.472, 3.649, 17.162], [9.896, 0.36, 18.559], [8.45, 1.119, 14.507], [8.789, 5.493, 19.087], [2.262, 5.493, 17.289], [6.893, 9.562, 15.188], [4.797, 7.398, 18.53], [0.752, 0.257, 22.345], [2.414, 9.225, 17.304], [7.472, 0.27, 20.965], [2.885, 9.39, 15.403], [5.725, 7.91, 16.61], [6.004, 0.264, 22.359], [5.766, 6.012, 15.658], [3.344, 5.502, 21.254], [4.117, 0.026, 17.163], [1.897, 9.004, 22.773], [5.172, 1.344, 15.142], [4.706, 5.506, 22.736], [5.696, 5.561, 17.793], [1.898, 5.502, 22.773], [10.431, 1.882, 17.181], [7.151, 5.518, 22.787], [1.901, 2.003, 22.772], [8.304, 3.592, 16.058], [4.756, 3.762, 20.771], [0.754, 7.255, 22.35], [4.752, 0.26, 20.773], [0.753, 3.755, 22.349], [1.958, 2.196, 17.629], [7.793, 9.773, 12.657], [4.709, 2.014, 22.728], [3.562, 2.04, 19.132], [4.751, 9.835, 15.126], [9.708, 7.15, 18.672], [4.369, 6.67, 14.377], [5.087, 0.514, 18.769], [3.502, 8.929, 19.134], [6.845, 2.441, 15.022], [9.999, 0.269, 20.761], [3.48, 5.515, 19.076], [10.004, 7.263, 20.766], [4.756, 7.254, 20.776], [9.956, 9.018, 22.719], [6.003, 3.764, 22.361], [8.589, 5.518, 21.254], [1.506, 0.378, 18.444], [7.474, 7.266, 20.968], [7.152, 2.016, 22.781], [7.149, 9.016, 22.778], [8.933, 9.02, 19.096], [4.878, 3.808, 18.597], [6.146, 9.217, 18.74], [2.225, 0.255, 20.957], [9.958, 5.513, 22.727], [0.461, 9.46, 16.721], [8.587, 2.019, 21.25], [3.342, 9.006, 21.256], [2.494, 5.966, 12.449], [7.462, 9.026, 17.203], [1.063, 4.029, 18.053], [10.001, 3.766, 20.765], [2.23, 7.253, 20.964], [7.474, 3.771, 20.97], [2.226, 3.754, 20.959], [0.916, 7.028, 17.723], [9.96, 2.014, 22.721], [6.005, 7.262, 22.363], [3.342, 2.006, 21.251], [9.422, 3.657, 18.063], [8.848, 1.95, 19.185], [2.583, 5.057, 15.23], [8.666, 7.521, 17.01], [6.023, 2.2, 18.284], [5.605, 3.985, 15.586], [3.64, 3.101, 14.969], [10.432, 7.624, 15.542], [2.0, 1.781, 15.674], [10.513, 0.649, 15.436]]}, "run_times": ["melt and quench of 2 cells with the learned potential PET-MAD, 64 runs (154 atoms): 1,735 to 4,875 s each on 4 vCPUs (AMD EPYC, Intel Xeon).", "r²SCAN relaxation, 128 runs (154 atoms): 93 to 988 s each on 16 vCPUs (AMD EPYC, Intel Xeon).", "HSE06 single point, 4 runs (154 atoms): 385 to 633 s each on 16 vCPUs (AMD EPYC, Intel Xeon)."]}